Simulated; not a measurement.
{"formula": "Cs2Ce2Se3S", "space_group": "P3m1", "property": "orbital make-up of the electronic states", "method": {"name": "r²SCAN+rVV10, with Löwdin's projections of the states", "program": "our DFT code", "known_error": "In our tests on 61 crystals, our DFT code and VASP agreed within 0.05 eV on a centre and 1 point on a share nine times in ten, but another choice of orbitals often changes a share by 10 to 60% of itself, and typically moves a centre by 0.1 eV, or by 0.3 for an early metal's d and 0.7 for a metal's p."}, "notes": ["Our DFT code projects the states on free atoms' orbitals, made orthogonal by Löwdin's method, and our own script averages over energy, so counts and shares are approximate.", "A shell's centre is the mean energy of the middle 80% of its filled states, over all its element's atoms, and its marks are the means around their 10% and 90% points. Its count includes its share of the bonds, so a formally empty shell has one too.", "Energies are from the valence-band top, and states are counted down to −12 eV, or −17 for Cs 5p, Ce 5d, Se 4p and S 3p. A shell may have gaps between its marks, so its centre is a mean and needn't be a level. Weight in a distant band can pull a mark far out, and the centre too.", "The shares of the highest filled and the lowest empty state are means over any states that are degenerate with them. Those within 0.3 eV can differ, since a flatter band nearby can outweigh that state.", "The rest of the states lies in shells that aren't named, such as most elements' outer s, or in no orbital, as between the atoms. Most metals' empty p shells aren't projected on, so their neighbours' counts and shares take in part of that weight.", "The empty d shell of Cs isn't projected on, so the other atoms' shares take in part of that weight.", "The d shell of Ce is wide enough to take in part of the neighbours' states, so its weight in the filled states can be too high.", "These states are calculated without spin–orbit coupling, which would split Ce 4f, Cs 5p and Se 4p.", "The remaining notes are on the crystal's structure and ground state.", "r²SCAN leaves the 4f electron of trivalent Ce at the Fermi level, which can make an insulator a metal. A partly filled 4f shell has several states in r²SCAN, and a calculation can end in one that is up to 0.1 eV per atom above the lowest.", "r²SCAN+rVV10 can choose the wrong magnetic order, or give one to a crystal that really has none."], "caution": "The crystal's structure or ground state is in some doubt; see the notes after the results.", "values": {"filled_shells": {"Cs 5p": {"electrons_per_atom": 6.0, "centre_eV": -9.46, "lower_mark_eV": -9.8, "upper_mark_eV": -9.3}, "Ce 5d": {"electrons_per_atom": 1.7, "centre_eV": null, "lower_mark_eV": null, "upper_mark_eV": -2.4}, "Ce 4f": {"electrons_per_atom": 1.2, "centre_eV": -0.25, "lower_mark_eV": -2.1, "upper_mark_eV": 0.0}, "Se 4p": {"electrons_per_atom": 4.8, "centre_eV": -2.59, "lower_mark_eV": -3.5, "upper_mark_eV": -1.9}, "S 3p": {"electrons_per_atom": 4.9, "centre_eV": -2.94, "lower_mark_eV": -3.6, "upper_mark_eV": -2.1}}, "shares_within_0.3_eV_of_the_valence_band_top_percent": {"Ce 4f": 99}, "shares_within_0.3_eV_of_the_conduction_band_bottom_percent": {"Ce 4f": 86, "Ce 5d": 8, "Se 4p": 2, "the rest": 4}, "shares_of_the_highest_filled_state_percent": {"Ce 4f": 100}, "shares_of_the_lowest_empty_state_percent": {"Ce 5d": 67, "Se 4p": 3, "S 3p": 1, "the rest": 28}}, "structure": {"cell": {"a": 4.364, "c": 16.467}, "sites": [["Cs", "1a", 0, 0, 0], ["Cs", "1b", "1/3", "2/3", 0.4925], ["Ce", "1c", "2/3", "1/3", 0.2387], ["Ce", "1c", "2/3", "1/3", 0.7465], ["Se", "1a", 0, 0, 0.3373], ["Se", "1a", 0, 0, 0.6488], ["Se", "1b", "1/3", "2/3", 0.8446], ["S", "1b", "1/3", "2/3", 0.1511]], "relaxed_in": "r²SCAN+rVV10", "starting_structure": "a calculated one from the Open Quantum Materials Database"}, "ground_state": {"method": "r²SCAN+rVV10", "program": "our DFT code", "energy_above_hull_meV_per_atom": 2, "magnetic_order": "antiferromagnetic", "kind_of_order_is_decided_in_this_method": false}, "notes_on_the_results": {"notes": ["Part of Ce 5d lies far down, among the s bands, which pull its lower mark down to −11.9 eV, and can pull its centre too, which comes out at −3.80 eV, so neither is given as a value.", "The highest energy at which Cs 5p holds most of the states is −9.17 eV, and the next band begins 5.15 eV above that.", "The remaining notes are on the crystal's structure and ground state.", "The magnetic order is undecided, since the lowest states are too close to rank with confidence.", "Beside the open 4f shell of trivalent Ce, the gap in r²SCAN+rVV10 usually opens at the 4f levels, and one of this size was typically a third of HSE06's in our tests."]}, "run_times": {"this_property": ["Our DFT code, r²SCAN+rVV10 single point with density of states (16 atoms, 84 k-points, 416-point k-mesh for the density of states, spin-polarised): 6.5 min on 16 vCPUs (AMD EPYC)."]}}